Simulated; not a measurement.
{"material": "amorphous Al₆₂Lu₃₈ oxide", "nominal_atomic_percent": {"Al": 24.8, "Lu": 15.2, "O": 60.0}, "how_its_cells_were_made": "The learned potential PET-MAD-S 1.6 cooled 6 melts of about 100 atoms (starting temperature 3500 to 4200 K) at 77 to 93 K/ps, with its pressure corrected to DFT's, to 45% of their starting temperature, and then to 300 K in a few ps. VASP, in r²SCAN+rVV10 without spin, then relaxed each glass's atoms and volume at 0 K. Springs kept the hot anions from pairing. So fast a quench leaves more disorder than a real glass has, and the composition may really crystallise or unmix.", "cell": "Number 3 of 6. One cell's values scatter about the glass's.", "atoms_in_the_cell": {"Al": 25, "Lu": 15, "O": 60}, "structure": {"method": "A learned potential's quench, last relaxed in r²SCAN+rVV10 by our DFT code.", "cubic_cell_side_angstrom": 10.566, "positions_angstrom": {"Al": [[9.2, 2.07, 3.67], [3.44, 5.83, 8.37], [1.01, 9.72, 5.52], [9.95, 8.7, 0.29], [1.67, 7.71, 9.05], [9.25, 6.99, 8.38], [1.26, 1.77, 6.2], [5.54, 4.34, 0.41], [7.56, 6.75, 0.37], [3.89, 0.33, 6.6], [5.9, 8.3, 4.22], [2.67, 3.13, 9.8], [4.37, 9.2, 9.38], [7.89, 9.66, 9.73], [4.36, 6.77, 0.13], [4.82, 5.51, 2.89], [10.45, 7.18, 5.13], [2.58, 0.07, 10.56], [3.26, 8.21, 4.94], [8.77, 2.65, 6.83], [8.48, 1.57, 1.13], [9.93, 6.55, 2.29], [4.25, 2.56, 1.88], [5.17, 5.8, 5.45], [2.03, 5.55, 0.96]], "Lu": [[6.28, 4.68, 8.08], [10.48, 1.07, 8.81], [0.89, 2.01, 1.59], [5.84, 1.45, 9.32], [5.65, 9.86, 1.39], [8.89, 9.45, 3.24], [8.59, 10.02, 6.39], [3.95, 3.24, 6.33], [1.65, 4.38, 3.85], [8.95, 4.33, 9.96], [6.42, 2.21, 4.17], [3.17, 0.43, 3.61], [0.82, 4.87, 7.17], [8.24, 5.33, 5.38], [6.15, 8.14, 7.43]], "O": [[4.64, 5.19, 9.67], [4.67, 7.58, 5.71], [4.6, 1.31, 5.24], [2.77, 2.58, 2.79], [0.03, 3.05, 3.22], [6.7, 6.21, 6.53], [5.05, 1.13, 2.51], [6.85, 3.56, 10.08], [9.65, 2.4, 0.05], [8.88, 5.8, 1.08], [8.33, 0.68, 4.55], [0.93, 5.81, 2.27], [2.73, 1.48, 7.19], [1.72, 3.89, 0.52], [6.02, 6.14, 0.9], [4.82, 10.05, 7.74], [10.54, 2.63, 7.2], [1.52, 7.95, 4.89], [8.28, 8.73, 8.16], [1.9, 3.36, 5.67], [3.65, 5.85, 1.61], [6.2, 9.34, 9.56], [4.27, 2.85, 0.11], [9.16, 6.81, 3.85], [8.28, 4.13, 7.55], [1.19, 0.77, 4.67], [4.45, 7.45, 8.77], [2.45, 6.56, 10.15], [8.31, 1.19, 7.76], [4.25, 8.99, 3.61], [8.54, 3.09, 5.12], [10.31, 8.27, 1.91], [5.4, 2.72, 7.8], [2.4, 9.29, 9.4], [0.33, 10.55, 6.98], [2.01, 6.72, 7.63], [2.87, 9.77, 5.71], [5.98, 6.48, 3.84], [9.64, 0.72, 2.23], [4.39, 5.25, 6.99], [7.73, 6.29, 9.22], [0.32, 5.43, 5.15], [1.77, 1.54, 9.93], [6.87, 9.01, 2.87], [9.51, 6.82, 6.64], [10.24, 5.45, 8.83], [2.56, 4.12, 8.37], [4.34, 8.45, 0.57], [7.28, 0.59, 0.28], [9.61, 10.24, 10.1], [10.53, 7.85, 9.45], [5.92, 4.03, 5.19], [5.35, 3.91, 2.2], [8.17, 8.39, 0.43], [7.83, 2.46, 2.51], [3.72, 5.27, 4.3], [4.28, 0.29, 10.28], [6.9, 8.99, 5.57], [2.13, 0.17, 1.67], [9.96, 9.03, 5.05]]}}, "density": {"method": "The volume that VASP's r²SCAN+rVV10 gave after the learned potential's quench.", "known_error": "It was 4% from the measured density (root mean square) in 45 oxide glasses and dense films.", "g_per_cm3": 6.0}, "thermal_conductivity": {"method": "Calculated by the harmonic theory of Allen and Feldman, in r²SCAN+rVV10 without spin, by our plane-wave PAW DFT code. That relaxed the cell's atoms again at its volume, to 0.003 eV/Å, and found its force constants by perturbation theory, at 500 eV and Γ. They were interpolated to 4×4×4 wavevectors, with the long-ranged forces of the Born charges. A mode's diffusivity sums its couplings to the others by the heat flux, and we gave that sum's delta function a Gaussian's standard deviation of 1.3 meV, which is four spacings of the lower half of the modes. The modes have Bose–Einstein statistics, and the structure is frozen at every temperature. Anharmonicity, the long free paths of sound waves, any electrons' heat and a film's interfaces are left out.", "known_error": "It usually reads low, and it failed its check on films. For about 55 bulk oxide glasses at room temperature, it gave a median 0.8 of the measured value, and 0.65 to 1.1 for eight in ten. About a quarter of those were measured as diffusivities, which we multiplied by our own heat capacities. For 19 oxide and nitride films the median was 0.8 too, but that range was 0.5 to 1.6, and it predicted the changes between one laboratory's films no better than assuming none. In–Zn and In–Ga–Zn oxides read 0.45 to 0.75, and no oxide of Hf or Zr could be checked. Other temperatures are nearly unchecked, and the cold values can be much lower still, as Si₃N₄'s was at 100 K.", "at_300_k_w_per_m_k": 0.822, "along_x_y_and_z_at_300_k_w_per_m_k": [0.813, 0.845, 0.809], "by_temperature_w_per_m_k": {"100 K": 0.338, "150 K": 0.505, "200 K": 0.642, "250 K": 0.746, "300 K": 0.822, "400 K": 0.922, "500 K": 0.979, "600 K": 1.01}}, "dielectric_response": {"method": "Perturbation theory in r²SCAN+rVV10 by our DFT code, on a shifted 2×2×2 mesh, with the ions' part from the harmonic modes at Γ. One soft mode can dominate that part in a cell.", "known_error": "These weren't themselves checked against measurements. In 356 oxide cells both constants were a median 2% above those of a method in VASP, whose static constant erred by about 25% against measured oxides. That one was 1.6 to 1.8 times too high for five of nine films with much La or Zr, and only 0.4 to 0.6 of the four highest measured constants, those of Nb₂O₅, SrTa₂O₆, LaLuO₃ and a bismuth borate.", "electronic_dielectric_constant": 3.28, "static_dielectric_constant": 14.6, "mean_born_charges_e": {"Al": 2.76, "Lu": 3.56, "O": -2.04}}, "run_times": ["r²SCAN+rVV10 relaxation, perturbation theory with a field and Allen–Feldman sums in our DFT code (100 atoms): 505 s on 16 vCPUs (AMD EPYC)."]}